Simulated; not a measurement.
{"material": "amorphous Hf₀.₆Sn₀.₄O₂ on GaN", "family": "amorphous insulators on GaN and silicon carbide", "design": {"channel": "GaN", "host": "Hf", "guest": "Sn", "share": 0.4, "nitrogen": 0}, "what": "one periodic stack of amorphous Hf₀.₆Sn₀.₄O₂ and GaN(0001), with two interfaces", "formula": "Ga120Hf21Sn14H18N120O79", "method": "Quenched from the melt with the learned potential PET-MAD, and partly relaxed in r²SCAN with the channel's inner planes held. The barriers use this stack's line-up, HSE06 edges for the channel, and dielectric-dependent PBE0 edges for the vibrating glass. The channel is two mirrored halves, whose backs are capped with hydrogen and face each other across a gap.", "check_against_measurements": {"summary": "Barriers for holes were compared with 18 photoemission values from three groups, mostly of simple oxides on GaN. A change of insulator within one group's values was 0.63 eV off, against 1.03 eV for predicting no change, but among the metal oxides alone it was hardly better than predicting no change. Barriers for electrons failed the same check (1.6 eV off, no better than no change), and oxynitrides, the interface's own dipole and the other properties are unchecked.", "properties": {"barrier for holes": {"bar": "missed, with an error in a change of 0.63 eV, where 0.5 was allowed and predicting no change gives 1.03", "least_change_taken_as_resolved": "0.65 eV"}}, "failed": {"barrier for electrons": "an error in a change of 1.63 eV, against a bar of 0.50 and 1.60 for predicting no change"}}, "known_limit": "Against 12 measured cases on GaN and SiC, ten of this method's conduction edges were within about 0.8 eV, as often high as low. MgO's was about 3 eV too low, and that of an oxide of Al and Ti 1.5 eV too high. So a change in the barrier for electrons between insulators was no better than predicting none.", "caveats": ["By our own rule, a cell is partly crystallised if its cations' strongest Bragg peak is over half a perfect crystal's. Glassy ones have 0.15 to 0.4 of it, and some lie between.", "The hybrid's gaps of these glasses can miss those of real films by about 2 eV either way. Silica's is 9.9 eV against a measured 8.9 (Afanas'ev and Stesmans, 2000), and MgO's barriers on GaN are 2.3 eV for holes and 0.1 for electrons, against a measured 1.2 and 2.8 (Supardan and colleagues, 2019)."], "against_photoemission": "This very pair wasn't compared. In the check's HfO₂ on GaN, the barrier for holes is 0.31 eV above the median of 2 series of measurements (whose values span 1.3 eV). This design may miss by another amount.", "quench_ps": 13.8, "partly_crystallised": false, "strongest_bragg_peak_of_the_cations": 0.282, "barriers_ev": {"electrons": -0.184, "holes": 1.632}, "r2scan_gap_at_one_k_point_ev": 2.127, "largest_force_left_ev_angstrom": 0.124, "structure_from_learned_potential": {"lattice_angstrom": [[9.567, 5.524, 0.0], [-9.567, 5.524, 0.0], [0.0, 0.0, 45.474]], "sites_fractional": [["Ga", 0.9984, 0.4949, 0.6163], ["Ga", 0.1652, 0.8288, 0.6162], ["Ga", 0.0016, 0.9968, 0.6157], ["Ga", 0.1672, 0.3303, 0.6187], ["Ga", 0.3349, 0.6635, 0.6185], ["Ga", 0.3367, 0.1662, 0.6158], ["Ga", 0.4991, 0.4957, 0.6185], ["Ga", 0.6682, 0.8309, 0.6154], ["Ga", 0.4994, 0.9969, 0.6168], ["Ga", 0.6656, 0.3316, 0.6178], ["Ga", 0.8327, 0.6622, 0.6172], ["Ga", 0.8355, 0.1631, 0.6166], ["N", 0.1673, 0.6624, 0.6035], ["N", 0.3346, 0.9976, 0.6025], ["N", 0.1686, 0.1647, 0.6029], ["N", 0.3333, 0.4969, 0.6037], ["N", 0.5001, 0.8314, 0.6028], ["N", 0.5019, 0.3313, 0.6023], ["N", 0.665, 0.6624, 0.6032], ["N", 0.8355, 0.9979, 0.6022], ["N", 0.6676, 0.1648, 0.6038], ["N", 0.8315, 0.4944, 0.6023], ["N", 0.9981, 0.8288, 0.6021], ["N", 0.0007, 0.3291, 0.6026], ["Ga", 0.1669, 0.6659, 0.5604], ["Ga", 0.3337, 1.0, 0.5599], ["Ga", 0.1672, 0.1674, 0.5601], ["Ga", 0.3337, 0.4997, 0.5608], ["Ga", 0.4994, 0.8329, 0.5601], ["Ga", 0.5009, 0.3336, 0.5599], ["Ga", 0.6663, 0.6656, 0.5603], ["Ga", 0.8337, 0.0001, 0.5596], ["Ga", 0.667, 0.1669, 0.5605], ["Ga", 0.8329, 0.4992, 0.56], ["Ga", 0.9995, 0.8327, 0.5598], ["Ga", 0.0007, 0.3329, 0.5601], ["N", 0.0, 0.5, 0.5458], ["N", 0.1667, 0.8333, 0.5458], ["N", 0.0, 0.0, 0.5458], ["N", 0.1667, 0.3333, 0.5458], ["N", 0.3333, 0.6667, 0.5458], ["N", 0.3333, 0.1667, 0.5458], ["N", 0.5, 0.5, 0.5458], ["N", 0.6667, 0.8333, 0.5458], ["N", 0.5, 0.0, 0.5458], ["N", 0.6667, 0.3333, 0.5458], ["N", 0.8333, 0.6667, 0.5458], ["N", 0.8333, 0.1667, 0.5458], ["Ga", 0.0, 0.5, 0.5028], ["Ga", 0.1667, 0.8333, 0.5028], ["Ga", 0.0, 0.0, 0.5028], ["Ga", 0.1667, 0.3333, 0.5028], ["Ga", 0.3333, 0.6667, 0.5028], ["Ga", 0.3333, 0.1667, 0.5028], ["Ga", 0.5, 0.5, 0.5028], ["Ga", 0.6667, 0.8333, 0.5028], ["Ga", 0.5, 0.0, 0.5028], ["Ga", 0.6667, 0.3333, 0.5028], ["Ga", 0.8333, 0.6667, 0.5028], ["Ga", 0.8333, 0.1667, 0.5028], ["N", 0.1667, 0.6667, 0.4887], ["N", 0.3333, 1.0, 0.4887], ["N", 0.1667, 0.1667, 0.4887], ["N", 0.3333, 0.5, 0.4887], ["N", 0.5, 0.8333, 0.4887], ["N", 0.5, 0.3333, 0.4887], ["N", 0.6667, 0.6667, 0.4887], ["N", 0.8333, 1.0, 0.4887], ["N", 0.6667, 0.1667, 0.4887], ["N", 0.8333, 0.5, 0.4887], ["N", 0.0, 0.8333, 0.4887], ["N", 1.0, 0.3333, 0.4887], ["Ga", 0.1667, 0.6667, 0.4457], ["Ga", 0.3333, 1.0, 0.4457], ["Ga", 0.1667, 0.1667, 0.4457], ["Ga", 0.3333, 0.5, 0.4457], ["Ga", 0.5, 0.8333, 0.4457], ["Ga", 0.5, 0.3333, 0.4457], ["Ga", 0.6667, 0.6667, 0.4457], ["Ga", 0.8333, 1.0, 0.4457], ["Ga", 0.6667, 0.1667, 0.4457], ["Ga", 0.8333, 0.5, 0.4457], ["Ga", 0.0, 0.8333, 0.4457], ["Ga", 1.0, 0.3333, 0.4457], ["N", 0.0, 0.5, 0.4316], ["N", 0.1667, 0.8333, 0.4316], ["N", 0.0, 0.0, 0.4316], ["N", 0.1667, 0.3333, 0.4316], ["N", 0.3333, 0.6667, 0.4316], ["N", 0.3333, 0.1667, 0.4316], ["N", 0.5, 0.5, 0.4316], ["N", 0.6667, 0.8333, 0.4316], ["N", 0.5, 0.0, 0.4316], ["N", 0.6667, 0.3333, 0.4316], ["N", 0.8333, 0.6667, 0.4316], ["N", 0.8333, 0.1667, 0.4316], ["Ga", 0.0, 0.5, 0.3885], ["Ga", 0.1667, 0.8333, 0.3885], ["Ga", 0.0, 0.0, 0.3885], ["Ga", 0.1667, 0.3333, 0.3885], ["Ga", 0.3333, 0.6667, 0.3885], ["Ga", 0.3333, 0.1667, 0.3885], ["Ga", 0.5, 0.5, 0.3885], ["Ga", 0.6667, 0.8333, 0.3885], ["Ga", 0.5, 0.0, 0.3885], ["Ga", 0.6667, 0.3333, 0.3885], ["Ga", 0.8333, 0.6667, 0.3885], ["Ga", 0.8333, 0.1667, 0.3885], ["N", 0.1667, 0.6667, 0.3745], ["N", 0.3333, 1.0, 0.3745], ["N", 0.1667, 0.1667, 0.3745], ["N", 0.3333, 0.5, 0.3745], ["N", 0.5, 0.8333, 0.3745], ["N", 0.5, 0.3333, 0.3745], ["N", 0.6667, 0.6667, 0.3745], ["N", 0.8333, 1.0, 0.3745], ["N", 0.6667, 0.1667, 0.3745], ["N", 0.8333, 0.5, 0.3745], ["N", 0.0, 0.8333, 0.3745], ["N", 1.0, 0.3333, 0.3745], ["H", 0.3333, 1.0, 0.352], ["H", 0.1667, 0.1667, 0.352], ["H", 0.3333, 0.5, 0.352], ["H", 0.5, 0.8333, 0.352], ["H", 0.6667, 0.6667, 0.352], ["H", 0.6667, 0.1667, 0.352], ["H", 0.8333, 0.5, 0.352], ["H", 0.0, 0.8333, 0.352], ["H", 1.0, 0.3333, 0.352], ["Ga", 0.9968, 0.5037, 0.0013], ["Ga", 0.1661, 0.8345, 0.9993], ["Ga", 0.0032, 0.0028, 0.9986], ["Ga", 0.1715, 0.3377, 0.0012], ["Ga", 0.3298, 0.6624, 0.9999], ["Ga", 0.3338, 0.1663, 0.9998], ["Ga", 0.5004, 0.5005, 0.0006], ["Ga", 0.6693, 0.8371, 0.9994], ["Ga", 0.5036, 0.0031, 0.9995], ["Ga", 0.6684, 0.3346, 0.0012], ["Ga", 0.8356, 0.6705, 0.0004], ["Ga", 0.8402, 0.1718, 0.0021], ["N", 0.1674, 0.6698, 0.0143], ["N", 0.3348, 0.9984, 0.0139], ["N", 0.167, 0.1675, 0.014], ["N", 0.3362, 0.5017, 0.0152], ["N", 0.4988, 0.8322, 0.0127], ["N", 0.4997, 0.3337, 0.014], ["N", 0.6671, 0.6692, 0.0137], ["N", 0.8371, 0.0013, 0.0141], ["N", 0.67, 0.1666, 0.0148], ["N", 0.8318, 0.5046, 0.0156], ["N", 0.0026, 0.8379, 0.0138], ["N", 0.0047, 0.3397, 0.0145], ["Ga", 0.1672, 0.6678, 0.0569], ["Ga", 0.3334, 0.9994, 0.0567], ["Ga", 0.1665, 0.1664, 0.0568], ["Ga", 0.334, 0.5005, 0.0575], ["Ga", 0.4998, 0.8332, 0.0563], ["Ga", 0.4999, 0.3332, 0.0569], ["Ga", 0.6667, 0.6669, 0.0568], ["Ga", 0.8342, 0.9995, 0.057], ["Ga", 0.6669, 0.1662, 0.0573], ["Ga", 0.8332, 0.5009, 0.0576], ["Ga", 0.0007, 0.8343, 0.0568], ["Ga", 0.001, 0.3347, 0.0574], ["N", 0.0, 0.5, 0.0712], ["N", 0.1667, 0.8333, 0.0712], ["N", 0.0, 0.0, 0.0712], ["N", 0.1667, 0.3333, 0.0712], ["N", 0.3333, 0.6667, 0.0712], ["N", 0.3333, 0.1667, 0.0712], ["N", 0.5, 0.5, 0.0712], ["N", 0.6667, 0.8333, 0.0712], ["N", 0.5, 0.0, 0.0712], ["N", 0.6667, 0.3333, 0.0712], ["N", 0.8333, 0.6667, 0.0712], ["N", 0.8333, 0.1667, 0.0712], ["Ga", 0.0, 0.5, 0.1142], ["Ga", 0.1667, 0.8333, 0.1142], ["Ga", 0.0, 0.0, 0.1142], ["Ga", 0.1667, 0.3333, 0.1142], ["Ga", 0.3333, 0.6667, 0.1142], ["Ga", 0.3333, 0.1667, 0.1142], ["Ga", 0.5, 0.5, 0.1142], ["Ga", 0.6667, 0.8333, 0.1142], ["Ga", 0.5, 0.0, 0.1142], ["Ga", 0.6667, 0.3333, 0.1142], ["Ga", 0.8333, 0.6667, 0.1142], ["Ga", 0.8333, 0.1667, 0.1142], ["N", 0.1667, 0.6667, 0.1283], ["N", 0.3333, 1.0, 0.1283], ["N", 0.1667, 0.1667, 0.1283], ["N", 0.3333, 0.5, 0.1283], ["N", 0.5, 0.8333, 0.1283], ["N", 0.5, 0.3333, 0.1283], ["N", 0.6667, 0.6667, 0.1283], ["N", 0.8333, 1.0, 0.1283], ["N", 0.6667, 0.1667, 0.1283], ["N", 0.8333, 0.5, 0.1283], ["N", 0.0, 0.8333, 0.1283], ["N", 1.0, 0.3333, 0.1283], ["Ga", 0.1667, 0.6667, 0.1713], ["Ga", 0.3333, 1.0, 0.1713], ["Ga", 0.1667, 0.1667, 0.1713], ["Ga", 0.3333, 0.5, 0.1713], ["Ga", 0.5, 0.8333, 0.1713], ["Ga", 0.5, 0.3333, 0.1713], ["Ga", 0.6667, 0.6667, 0.1713], ["Ga", 0.8333, 1.0, 0.1713], ["Ga", 0.6667, 0.1667, 0.1713], ["Ga", 0.8333, 0.5, 0.1713], ["Ga", 0.0, 0.8333, 0.1713], ["Ga", 1.0, 0.3333, 0.1713], ["N", 0.0, 0.5, 0.1854], ["N", 0.1667, 0.8333, 0.1854], ["N", 0.0, 0.0, 0.1854], ["N", 0.1667, 0.3333, 0.1854], ["N", 0.3333, 0.6667, 0.1854], ["N", 0.3333, 0.1667, 0.1854], ["N", 0.5, 0.5, 0.1854], ["N", 0.6667, 0.8333, 0.1854], ["N", 0.5, 0.0, 0.1854], ["N", 0.6667, 0.3333, 0.1854], ["N", 0.8333, 0.6667, 0.1854], ["N", 0.8333, 0.1667, 0.1854], ["Ga", 0.0, 0.5, 0.2285], ["Ga", 0.1667, 0.8333, 0.2285], ["Ga", 0.0, 0.0, 0.2285], ["Ga", 0.1667, 0.3333, 0.2285], ["Ga", 0.3333, 0.6667, 0.2285], ["Ga", 0.3333, 0.1667, 0.2285], ["Ga", 0.5, 0.5, 0.2285], ["Ga", 0.6667, 0.8333, 0.2285], ["Ga", 0.5, 0.0, 0.2285], ["Ga", 0.6667, 0.3333, 0.2285], ["Ga", 0.8333, 0.6667, 0.2285], ["Ga", 0.8333, 0.1667, 0.2285], ["N", 0.1667, 0.6667, 0.2425], ["N", 0.3333, 1.0, 0.2425], ["N", 0.1667, 0.1667, 0.2425], ["N", 0.3333, 0.5, 0.2425], ["N", 0.5, 0.8333, 0.2425], ["N", 0.5, 0.3333, 0.2425], ["N", 0.6667, 0.6667, 0.2425], ["N", 0.8333, 1.0, 0.2425], ["N", 0.6667, 0.1667, 0.2425], ["N", 0.8333, 0.5, 0.2425], ["N", 0.0, 0.8333, 0.2425], ["N", 1.0, 0.3333, 0.2425], ["H", 0.3333, 1.0, 0.265], ["H", 0.1667, 0.1667, 0.265], ["H", 0.3333, 0.5, 0.265], ["H", 0.5, 0.8333, 0.265], ["H", 0.6667, 0.6667, 0.265], ["H", 0.6667, 0.1667, 0.265], ["H", 0.8333, 0.5, 0.265], ["H", 0.0, 0.8333, 0.265], ["H", 1.0, 0.3333, 0.265], ["O", 0.6807, 0.8472, 0.6559], ["O", 0.6006, 0.963, 0.8958], ["O", 0.5125, 0.9946, 0.6583], ["O", 0.683, 0.508, 0.9178], ["O", 0.6692, 0.4662, 0.7099], ["Hf", 0.4739, 0.3247, 0.6867], ["O", 0.8173, 0.8107, 0.908], ["O", 0.0231, 0.9404, 0.7104], ["O", 0.2607, 0.5932, 0.9051], ["O", 0.7415, 0.2189, 0.9151], ["O", 0.6686, 0.986, 0.7024], ["O", 0.5239, 0.1731, 0.7091], ["O", 0.5185, 0.378, 0.8428], ["O", 0.1247, 0.4776, 0.7091], ["O", 0.6173, 0.6921, 0.7643], ["O", 0.431, 0.4496, 0.8891], ["Sn", 0.8929, 0.6075, 0.87], ["Sn", 0.6672, 0.1548, 0.6833], ["Sn", 0.6662, 0.6742, 0.9367], ["O", 0.9902, 0.8258, 0.8686], ["O", 0.2822, 0.6135, 0.9605], ["O", 0.3456, 0.1131, 0.8526], ["O", 0.0207, 0.0142, 0.9556], ["Sn", 0.0609, 0.8011, 0.733], ["O", 0.7277, 0.626, 0.857], ["Sn", 0.0054, 0.3241, 0.6815], ["O", 0.9817, 0.5274, 0.9622], ["O", 0.4486, 0.1474, 0.7873], ["Hf", 0.0276, 0.183, 0.9349], ["O", 0.5065, 0.6814, 0.9174], ["Hf", 0.0005, 0.8459, 0.9295], ["O", 0.1158, 0.5383, 0.8008], ["O", 0.1892, 0.3243, 0.7521], ["O", 0.496, 0.5202, 0.9598], ["O", 0.8779, 0.8759, 0.8201], ["O", 0.9724, 0.4639, 0.6562], ["O", 0.4487, 0.7234, 0.7191], ["Hf", 0.8437, 0.5055, 0.6832], ["O", 0.9712, 0.6303, 0.712], ["O", 0.2509, 0.9064, 0.7129], ["O", 0.1855, 0.974, 0.9072], ["Sn", 0.5646, 0.3665, 0.8856], ["O", 0.4659, 0.9545, 0.7571], ["Hf", 0.3314, 0.4867, 0.9308], ["Sn", 0.5107, 0.8245, 0.6791], ["O", 0.3573, 0.6715, 0.6585], ["O", 0.3288, 0.5876, 0.7666], ["O", 0.7949, 0.0143, 0.8482], ["O", 0.9888, 0.2429, 0.8004], ["Sn", 0.2204, 0.6968, 0.8263], ["O", 0.6712, 0.9697, 0.7874], ["O", 0.8397, 0.711, 0.9604], ["Hf", 0.1733, 0.4015, 0.7922], ["Sn", 0.6398, 0.6129, 0.7276], ["Hf", 0.7907, 0.8344, 0.8627], ["O", 0.4093, 0.8091, 0.8048], ["O", 0.2877, 0.1736, 0.7136], ["Sn", 0.0468, 0.9104, 0.7952], ["O", 0.1879, 0.3366, 0.9607], ["O", 0.2925, 0.5664, 0.8507], ["O", 0.9588, 0.0114, 0.769], ["Hf", 0.8166, 0.4203, 0.93], ["O", 0.0094, 0.4479, 0.9137], ["O", 0.9417, 0.2877, 0.8591], ["O", 0.153, 0.3179, 0.6585], ["O", 0.1574, 0.1028, 0.8129], ["O", 0.6496, 0.3143, 0.66], ["O", 0.3197, 0.834, 0.8604], ["O", 0.1866, 0.0004, 0.7593], ["O", 0.8335, 0.3158, 0.7018], ["Hf", 0.1004, 0.1256, 0.7376], ["O", 0.835, 0.1502, 0.6581], ["Hf", 0.7532, 0.1529, 0.8714], ["O", 0.6237, 0.129, 0.8378], ["O", 0.5738, 0.7407, 0.8586], ["Hf", 0.8465, 0.9606, 0.686], ["Hf", 0.6967, 0.0338, 0.9355], ["O", 0.3284, 0.8365, 0.9185], ["Sn", 0.296, 0.5106, 0.7251], ["O", 0.8706, 0.0822, 0.9074], ["Hf", 0.3827, 0.0632, 0.74], ["Hf", 0.4324, 0.7765, 0.8884], ["Sn", 0.8622, 0.0433, 0.8048], ["Hf", 0.1799, 0.9997, 0.6777], ["O", 0.3306, 0.1401, 0.9608], ["O", 0.3395, 0.1636, 0.6571], ["O", 0.6823, 0.8561, 0.9586], ["Sn", 0.529, 0.024, 0.8023], ["O", 0.4918, 0.458, 0.6575], ["O", 0.9657, 0.7395, 0.7706], ["O", 0.5257, 0.0196, 0.9584], ["O", 0.9738, 0.6581, 0.9129], ["O", 0.1692, 0.85, 0.6555], ["O", 0.6933, 0.338, 0.9627], ["Hf", 0.3605, 0.2192, 0.8177], ["Hf", 0.103, 0.4366, 0.8774], ["O", 0.1657, 0.3214, 0.9048], ["O", 0.8308, 0.6327, 0.656], ["Hf", 0.1504, 0.6495, 0.9346], ["O", 0.0043, 0.9909, 0.6568], ["O", 0.9783, 0.1491, 0.7079], ["Sn", 0.2006, 0.9284, 0.8639], ["O", 0.4819, 0.1856, 0.9047], ["O", 0.3325, 0.398, 0.8148], ["O", 0.4425, 0.4626, 0.717], ["O", 0.1466, 0.8232, 0.9578], ["O", 0.7527, 0.7849, 0.7075], ["Hf", 0.3729, 0.0382, 0.9323], ["O", 0.0609, 0.5952, 0.8584], ["Hf", 0.4985, 0.7814, 0.7639], ["O", 0.8706, 0.1685, 0.9617], ["O", 0.1561, 0.8438, 0.8211], ["O", 0.7653, 0.4002, 0.8786], ["Hf", 0.4634, 0.533, 0.8489]]}, "structure_after_r2scan": {"lattice_angstrom": [[9.567, 5.524, 0.0], [-9.567, 5.524, 0.0], [0.0, 0.0, 45.474]], "sites_fractional": [["Ga", 0.9982, 0.4965, 0.6163], ["Ga", 0.1655, 0.8309, 0.6159], ["Ga", 0.0011, 0.998, 0.6154], ["Ga", 0.167, 0.3321, 0.6185], ["Ga", 0.335, 0.6649, 0.6182], ["Ga", 0.3364, 0.1673, 0.6156], ["Ga", 0.4992, 0.497, 0.6182], ["Ga", 0.6682, 0.832, 0.6154], ["Ga", 0.4996, 0.9983, 0.6165], ["Ga", 0.6655, 0.3329, 0.6176], ["Ga", 0.8329, 0.6637, 0.617], ["Ga", 0.8351, 0.1644, 0.6165], ["N", 0.1673, 0.6639, 0.6036], ["N", 0.3351, 0.9993, 0.6025], ["N", 0.1685, 0.1663, 0.603], ["N", 0.3335, 0.4982, 0.6036], ["N", 0.5005, 0.8327, 0.6027], ["N", 0.5017, 0.3324, 0.6024], ["N", 0.6653, 0.6638, 0.6032], ["N", 0.8351, 0.9993, 0.6022], ["N", 0.6676, 0.1663, 0.6038], ["N", 0.8314, 0.4959, 0.6024], ["N", 0.9982, 0.8304, 0.6021], ["N", 0.0004, 0.3306, 0.6027], ["Ga", 0.1671, 0.6661, 0.5603], ["Ga", 0.3338, 0.0002, 0.5598], ["Ga", 0.1671, 0.1674, 0.5601], ["Ga", 0.3333, 0.4997, 0.5607], ["Ga", 0.4995, 0.833, 0.56], ["Ga", 0.5007, 0.3337, 0.5599], ["Ga", 0.6663, 0.6656, 0.5603], ["Ga", 0.8337, 0.0002, 0.5596], ["Ga", 0.6669, 0.1672, 0.5603], ["Ga", 0.8328, 0.4993, 0.56], ["Ga", 0.9993, 0.8326, 0.5597], ["Ga", 0.0005, 0.3331, 0.5601], ["N", 0.0, 0.5, 0.5458], ["N", 0.1667, 0.8333, 0.5458], ["N", 0.0, 0.0, 0.5458], ["N", 0.1667, 0.3333, 0.5458], ["N", 0.3333, 0.6667, 0.5458], ["N", 0.3333, 0.1667, 0.5458], ["N", 0.5, 0.5, 0.5458], ["N", 0.6667, 0.8333, 0.5458], ["N", 0.5, 0.0, 0.5458], ["N", 0.6667, 0.3333, 0.5458], ["N", 0.8333, 0.6667, 0.5458], ["N", 0.8333, 0.1667, 0.5458], ["Ga", 0.0, 0.5, 0.5028], ["Ga", 0.1667, 0.8333, 0.5028], ["Ga", 0.0, 0.0, 0.5028], ["Ga", 0.1667, 0.3333, 0.5028], ["Ga", 0.3333, 0.6667, 0.5028], ["Ga", 0.3333, 0.1667, 0.5028], ["Ga", 0.5, 0.5, 0.5028], ["Ga", 0.6667, 0.8333, 0.5028], ["Ga", 0.5, 0.0, 0.5028], ["Ga", 0.6667, 0.3333, 0.5028], ["Ga", 0.8333, 0.6667, 0.5028], ["Ga", 0.8333, 0.1667, 0.5028], ["N", 0.1667, 0.6667, 0.4887], ["N", 0.3333, 1.0, 0.4887], ["N", 0.1667, 0.1667, 0.4887], ["N", 0.3333, 0.5, 0.4887], ["N", 0.5, 0.8333, 0.4887], ["N", 0.5, 0.3333, 0.4887], ["N", 0.6667, 0.6667, 0.4887], ["N", 0.8333, 1.0, 0.4887], ["N", 0.6667, 0.1667, 0.4887], ["N", 0.8333, 0.5, 0.4887], ["N", 0.0, 0.8333, 0.4887], ["N", 1.0, 0.3333, 0.4887], ["Ga", 0.1667, 0.6667, 0.4457], ["Ga", 0.3333, 1.0, 0.4457], ["Ga", 0.1667, 0.1667, 0.4457], ["Ga", 0.3333, 0.5, 0.4457], ["Ga", 0.5, 0.8333, 0.4457], ["Ga", 0.5, 0.3333, 0.4457], ["Ga", 0.6667, 0.6667, 0.4457], ["Ga", 0.8333, 1.0, 0.4457], ["Ga", 0.6667, 0.1667, 0.4457], ["Ga", 0.8333, 0.5, 0.4457], ["Ga", 0.0, 0.8333, 0.4457], ["Ga", 1.0, 0.3333, 0.4457], ["N", 0.0, 0.5, 0.4316], ["N", 0.1667, 0.8333, 0.4316], ["N", 0.0, 0.0, 0.4316], ["N", 0.1667, 0.3333, 0.4316], ["N", 0.3333, 0.6667, 0.4316], ["N", 0.3333, 0.1667, 0.4316], ["N", 0.5, 0.5, 0.4316], ["N", 0.6667, 0.8333, 0.4316], ["N", 0.5, 0.0, 0.4316], ["N", 0.6667, 0.3333, 0.4316], ["N", 0.8333, 0.6667, 0.4316], ["N", 0.8333, 0.1667, 0.4316], ["Ga", 0.0, 0.5, 0.3885], ["Ga", 0.1667, 0.8333, 0.3885], ["Ga", 0.0, 0.0, 0.3885], ["Ga", 0.1667, 0.3333, 0.3885], ["Ga", 0.3333, 0.6667, 0.3885], ["Ga", 0.3333, 0.1667, 0.3885], ["Ga", 0.5, 0.5, 0.3885], ["Ga", 0.6667, 0.8333, 0.3885], ["Ga", 0.5, 0.0, 0.3885], ["Ga", 0.6667, 0.3333, 0.3885], ["Ga", 0.8333, 0.6667, 0.3885], ["Ga", 0.8333, 0.1667, 0.3885], ["N", 0.1667, 0.6667, 0.3745], ["N", 0.3333, 1.0, 0.3745], ["N", 0.1667, 0.1667, 0.3745], ["N", 0.3333, 0.5, 0.3745], ["N", 0.5, 0.8333, 0.3745], ["N", 0.5, 0.3333, 0.3745], ["N", 0.6667, 0.6667, 0.3745], ["N", 0.8333, 1.0, 0.3745], ["N", 0.6667, 0.1667, 0.3745], ["N", 0.8333, 0.5, 0.3745], ["N", 0.0, 0.8333, 0.3745], ["N", 1.0, 0.3333, 0.3745], ["H", 0.3333, 1.0, 0.352], ["H", 0.1667, 0.1667, 0.352], ["H", 0.3333, 0.5, 0.352], ["H", 0.5, 0.8333, 0.352], ["H", 0.6667, 0.6667, 0.352], ["H", 0.6667, 0.1667, 0.352], ["H", 0.8333, 0.5, 0.352], ["H", 0.0, 0.8333, 0.352], ["H", 1.0, 0.3333, 0.352], ["Ga", 0.995, 0.5036, 0.0013], ["Ga", 0.1645, 0.8343, 0.9998], ["Ga", 0.0019, 0.0036, 0.9988], ["Ga", 0.1703, 0.3375, 0.0011], ["Ga", 0.3278, 0.6622, 0.0], ["Ga", 0.3325, 0.1663, 0.9999], ["Ga", 0.4988, 0.5005, 0.0004], ["Ga", 0.6679, 0.8375, 0.9995], ["Ga", 0.5023, 0.0032, 0.9995], ["Ga", 0.6671, 0.3349, 0.0011], ["Ga", 0.8335, 0.6703, 0.0007], ["Ga", 0.8386, 0.1718, 0.0017], ["N", 0.1654, 0.6694, 0.0144], ["N", 0.3339, 0.9985, 0.0138], ["N", 0.166, 0.1677, 0.014], ["N", 0.3348, 0.5017, 0.0151], ["N", 0.4974, 0.8324, 0.0127], ["N", 0.4984, 0.3339, 0.0139], ["N", 0.6654, 0.6694, 0.0138], ["N", 0.8359, 0.0019, 0.014], ["N", 0.669, 0.167, 0.0145], ["N", 0.8304, 0.5046, 0.0156], ["N", 0.0009, 0.8382, 0.0138], ["N", 0.0033, 0.3396, 0.0143], ["Ga", 0.1668, 0.6674, 0.0571], ["Ga", 0.3335, 0.9995, 0.0568], ["Ga", 0.1664, 0.1664, 0.0569], ["Ga", 0.3337, 0.5004, 0.0575], ["Ga", 0.4995, 0.8332, 0.0564], ["Ga", 0.4996, 0.3334, 0.0569], ["Ga", 0.6664, 0.667, 0.0569], ["Ga", 0.834, 0.9998, 0.057], ["Ga", 0.6667, 0.1665, 0.0572], ["Ga", 0.8329, 0.5008, 0.0577], ["Ga", 0.0004, 0.8343, 0.0569], ["Ga", 0.0008, 0.3345, 0.0573], ["N", 0.0, 0.5, 0.0712], ["N", 0.1667, 0.8333, 0.0712], ["N", 0.0, 0.0, 0.0712], ["N", 0.1667, 0.3333, 0.0712], ["N", 0.3333, 0.6667, 0.0712], ["N", 0.3333, 0.1667, 0.0712], ["N", 0.5, 0.5, 0.0712], ["N", 0.6667, 0.8333, 0.0712], ["N", 0.5, 0.0, 0.0712], ["N", 0.6667, 0.3333, 0.0712], ["N", 0.8333, 0.6667, 0.0712], ["N", 0.8333, 0.1667, 0.0712], ["Ga", 0.0, 0.5, 0.1142], ["Ga", 0.1667, 0.8333, 0.1142], ["Ga", 0.0, 0.0, 0.1142], ["Ga", 0.1667, 0.3333, 0.1142], ["Ga", 0.3333, 0.6667, 0.1142], ["Ga", 0.3333, 0.1667, 0.1142], ["Ga", 0.5, 0.5, 0.1142], ["Ga", 0.6667, 0.8333, 0.1142], ["Ga", 0.5, 0.0, 0.1142], ["Ga", 0.6667, 0.3333, 0.1142], ["Ga", 0.8333, 0.6667, 0.1142], ["Ga", 0.8333, 0.1667, 0.1142], ["N", 0.1667, 0.6667, 0.1283], ["N", 0.3333, 1.0, 0.1283], ["N", 0.1667, 0.1667, 0.1283], ["N", 0.3333, 0.5, 0.1283], ["N", 0.5, 0.8333, 0.1283], ["N", 0.5, 0.3333, 0.1283], ["N", 0.6667, 0.6667, 0.1283], ["N", 0.8333, 1.0, 0.1283], ["N", 0.6667, 0.1667, 0.1283], ["N", 0.8333, 0.5, 0.1283], ["N", 0.0, 0.8333, 0.1283], ["N", 1.0, 0.3333, 0.1283], ["Ga", 0.1667, 0.6667, 0.1713], ["Ga", 0.3333, 1.0, 0.1713], ["Ga", 0.1667, 0.1667, 0.1713], ["Ga", 0.3333, 0.5, 0.1713], ["Ga", 0.5, 0.8333, 0.1713], ["Ga", 0.5, 0.3333, 0.1713], ["Ga", 0.6667, 0.6667, 0.1713], ["Ga", 0.8333, 1.0, 0.1713], ["Ga", 0.6667, 0.1667, 0.1713], ["Ga", 0.8333, 0.5, 0.1713], ["Ga", 0.0, 0.8333, 0.1713], ["Ga", 1.0, 0.3333, 0.1713], ["N", 0.0, 0.5, 0.1854], ["N", 0.1667, 0.8333, 0.1854], ["N", 0.0, 0.0, 0.1854], ["N", 0.1667, 0.3333, 0.1854], ["N", 0.3333, 0.6667, 0.1854], ["N", 0.3333, 0.1667, 0.1854], ["N", 0.5, 0.5, 0.1854], ["N", 0.6667, 0.8333, 0.1854], ["N", 0.5, 0.0, 0.1854], ["N", 0.6667, 0.3333, 0.1854], ["N", 0.8333, 0.6667, 0.1854], ["N", 0.8333, 0.1667, 0.1854], ["Ga", 0.0, 0.5, 0.2285], ["Ga", 0.1667, 0.8333, 0.2285], ["Ga", 0.0, 0.0, 0.2285], ["Ga", 0.1667, 0.3333, 0.2285], ["Ga", 0.3333, 0.6667, 0.2285], ["Ga", 0.3333, 0.1667, 0.2285], ["Ga", 0.5, 0.5, 0.2285], ["Ga", 0.6667, 0.8333, 0.2285], ["Ga", 0.5, 0.0, 0.2285], ["Ga", 0.6667, 0.3333, 0.2285], ["Ga", 0.8333, 0.6667, 0.2285], ["Ga", 0.8333, 0.1667, 0.2285], ["N", 0.1667, 0.6667, 0.2425], ["N", 0.3333, 1.0, 0.2425], ["N", 0.1667, 0.1667, 0.2425], ["N", 0.3333, 0.5, 0.2425], ["N", 0.5, 0.8333, 0.2425], ["N", 0.5, 0.3333, 0.2425], ["N", 0.6667, 0.6667, 0.2425], ["N", 0.8333, 1.0, 0.2425], ["N", 0.6667, 0.1667, 0.2425], ["N", 0.8333, 0.5, 0.2425], ["N", 0.0, 0.8333, 0.2425], ["N", 1.0, 0.3333, 0.2425], ["H", 0.3333, 1.0, 0.265], ["H", 0.1667, 0.1667, 0.265], ["H", 0.3333, 0.5, 0.265], ["H", 0.5, 0.8333, 0.265], ["H", 0.6667, 0.6667, 0.265], ["H", 0.6667, 0.1667, 0.265], ["H", 0.8333, 0.5, 0.265], ["H", 0.0, 0.8333, 0.265], ["H", 1.0, 0.3333, 0.265], ["O", 0.6799, 0.8508, 0.656], ["O", 0.5959, 0.965, 0.8955], ["O", 0.5125, 0.9984, 0.6582], ["O", 0.6777, 0.5098, 0.9175], ["O", 0.6665, 0.4703, 0.7099], ["Hf", 0.4712, 0.3291, 0.6865], ["O", 0.814, 0.8102, 0.9083], ["O", 0.0186, 0.946, 0.7105], ["O", 0.2553, 0.5939, 0.9057], ["O", 0.7401, 0.2205, 0.9148], ["O", 0.6676, 0.9906, 0.7025], ["O", 0.5196, 0.175, 0.7087], ["O", 0.519, 0.3835, 0.8433], ["O", 0.1222, 0.4822, 0.709], ["O", 0.612, 0.6959, 0.7642], ["O", 0.4269, 0.4519, 0.8895], ["Sn", 0.8866, 0.6126, 0.8703], ["Sn", 0.6654, 0.1587, 0.6834], ["Sn", 0.6617, 0.6758, 0.9367], ["O", 0.9855, 0.8304, 0.8678], ["O", 0.277, 0.6136, 0.9608], ["O", 0.3263, 0.1248, 0.8541], ["O", 0.0161, 0.0158, 0.9559], ["Sn", 0.0546, 0.8071, 0.7333], ["O", 0.7246, 0.6357, 0.8563], ["Sn", 0.0035, 0.3284, 0.6813], ["O", 0.9761, 0.5252, 0.9621], ["O", 0.4415, 0.1515, 0.7874], ["Hf", 0.0224, 0.1839, 0.9345], ["O", 0.5015, 0.684, 0.9176], ["Hf", 0.9959, 0.8463, 0.9307], ["O", 0.1171, 0.5423, 0.803], ["O", 0.1892, 0.331, 0.752], ["O", 0.4921, 0.5212, 0.9596], ["O", 0.8794, 0.8889, 0.8206], ["O", 0.9709, 0.4684, 0.6562], ["O", 0.4446, 0.7298, 0.7189], ["Hf", 0.8425, 0.5104, 0.6833], ["O", 0.9665, 0.6346, 0.7129], ["O", 0.2454, 0.9104, 0.7129], ["O", 0.1795, 0.9735, 0.9078], ["Sn", 0.557, 0.3661, 0.886], ["O", 0.4614, 0.9594, 0.7565], ["Hf", 0.3262, 0.487, 0.9307], ["Sn", 0.5104, 0.8293, 0.6789], ["O", 0.3579, 0.6764, 0.6583], ["O", 0.3224, 0.5946, 0.7663], ["O", 0.7886, 0.0216, 0.8476], ["O", 0.9868, 0.2514, 0.8003], ["Sn", 0.2193, 0.7064, 0.8268], ["O", 0.6688, 0.9786, 0.7867], ["O", 0.8345, 0.7097, 0.9606], ["Hf", 0.1732, 0.407, 0.7921], ["Sn", 0.6387, 0.6173, 0.7279], ["Hf", 0.7901, 0.8461, 0.8633], ["O", 0.4062, 0.817, 0.8048], ["O", 0.2853, 0.1795, 0.7139], ["Sn", 0.0448, 0.9201, 0.7953], ["O", 0.1841, 0.3356, 0.9605], ["O", 0.3003, 0.5835, 0.8527], ["O", 0.9522, 0.0167, 0.7686], ["Hf", 0.8115, 0.4218, 0.9298], ["O", 0.0048, 0.4517, 0.9132], ["O", 0.9358, 0.2928, 0.8595], ["O", 0.152, 0.324, 0.6584], ["O", 0.1585, 0.1196, 0.8098], ["O", 0.649, 0.3184, 0.66], ["O", 0.3172, 0.8436, 0.8609], ["O", 0.1803, 0.004, 0.7587], ["O", 0.8313, 0.3199, 0.7018], ["Hf", 0.0971, 0.1318, 0.7377], ["O", 0.8335, 0.1538, 0.6582], ["Hf", 0.7454, 0.1578, 0.8708], ["O", 0.6135, 0.1342, 0.8374], ["O", 0.5746, 0.7498, 0.859], ["Hf", 0.8455, 0.9651, 0.686], ["Hf", 0.692, 0.0327, 0.935], ["O", 0.3229, 0.8361, 0.9186], ["Sn", 0.294, 0.5172, 0.7249], ["O", 0.8663, 0.0769, 0.9069], ["Hf", 0.3774, 0.0685, 0.7397], ["Hf", 0.4264, 0.7757, 0.8882], ["Sn", 0.8593, 0.0521, 0.8043], ["Hf", 0.1774, 0.0031, 0.6776], ["O", 0.3269, 0.1392, 0.9608], ["O", 0.3375, 0.1664, 0.6571], ["O", 0.6794, 0.8577, 0.9586], ["Sn", 0.5257, 0.0306, 0.8013], ["O", 0.4915, 0.4623, 0.6574], ["O", 0.9617, 0.7467, 0.7712], ["O", 0.5227, 0.0199, 0.9582], ["O", 0.9682, 0.6604, 0.9129], ["O", 0.168, 0.8556, 0.6552], ["O", 0.6865, 0.3401, 0.9622], ["Hf", 0.358, 0.228, 0.8179], ["Hf", 0.0991, 0.4425, 0.877], ["O", 0.1587, 0.3241, 0.9043], ["O", 0.8319, 0.6382, 0.6561], ["Hf", 0.1454, 0.6496, 0.9348], ["O", 0.0026, 0.9953, 0.6566], ["O", 0.977, 0.1551, 0.7076], ["Sn", 0.196, 0.9338, 0.8644], ["O", 0.478, 0.1833, 0.9043], ["O", 0.3336, 0.409, 0.8155], ["O", 0.441, 0.4698, 0.7169], ["O", 0.1417, 0.8224, 0.9583], ["O", 0.7499, 0.7886, 0.7077], ["Hf", 0.3688, 0.0374, 0.9324], ["O", 0.0567, 0.6022, 0.8586], ["Hf", 0.4942, 0.7872, 0.7637], ["O", 0.8662, 0.1701, 0.961], ["O", 0.1578, 0.8561, 0.8209], ["O", 0.759, 0.4045, 0.8783], ["Hf", 0.4685, 0.5415, 0.8495]]}, "definitions": "The barrier for holes is the channel's valence edge less the insulator's, and that for electrons is the insulator's conduction edge less the channel's. By our own rule, the glass's valence edge passes over one filled level for every 20 anions, which in oxides usually puts it 0.2 to 0.7 eV under the highest, and with nitrogen can put it further. Its conduction edge passes over up to as many empty levels that are spread over fewer than ten atoms.", "run_times": ["r²SCAN and HSE06 on the channel's crystal (4 atoms): 11 s on 16 vCPUs (Intel Xeon).", "melt, quench and vibrations of the glass with PET-MAD, 6 runs (105 atoms): 2,348 to 2,529 s each on 4 vCPUs (AMD EPYC).", "r²SCAN relaxation of the glass in the DFT code, 6 runs (105 atoms): 312 to 804 s each on 16 vCPUs (AMD EPYC, Intel Xeon).", "levels of the glass in the DFT code, once with HSE06 and twice with dielectric-dependent PBE0, 6 runs (105 atoms): 402 to 939 s each on 16 vCPUs (AMD EPYC, Intel Xeon).", "melt and quench of the insulator on the channel with PET-MAD, 10 runs (282 atoms): 832 to 1,632 s each on 16 vCPUs (AMD EPYC, Intel Xeon).", "r²SCAN relaxation of the stack in the DFT code, 10 runs (372 atoms): 363 to 1,098 s each on 16 vCPUs (AMD EPYC, Intel Xeon)."]}